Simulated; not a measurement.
{"material": "perovskite SrTiO₃ with 4 Ba for Sr in 8 formula units, with its cations in a quasi-random order, as a (001) film at −1% biaxial strain", "wanted": "its permittivity, soft modes and gap, as a capacitor's dielectric", "series": ["perovskite SrTiO₃ with 4 Ba for Sr in 8 formula units, with its cations in a quasi-random order, as a (001) film under biaxial strain: the strain changes", "perovskite SrTiO₃ with n times 1 Ba for Sr, with its cations in a quasi-random order, as a (001) film at −1% biaxial strain: the share changes", "perovskite SrTiO₃ with 4 M for Sr in 8 formula units, with its cations in a quasi-random order, as a (001) film at −1% biaxial strain: M changes"], "method": "Plane-wave PAW DFT in VASP 6.6.1 (a patched build, r10), at 0 K and without spin, in a neutral periodic cell, Sr₄Ba₄Ti₈O₂₄. It has a cutoff of 600 eV, mostly the GW potentials, a correction for Pulay stress, and 8 k-points, moved a quarter of a step off Γ. Its cations' order is the one in that cell whose pair correlations are nearest to a random alloy's. The learned potential PET-MAD searched for distortions from 33 shaken starts, and PBEsol relaxed its lowest 2 minima and went on from the lowest. As the cell repeats, its added Ba atoms form an endless network of sites under 4 Å apart. Each functional relaxed the atoms and the lattice itself, and went on downhill wherever a vibration at Γ was unstable, alone or with a strain, whose stiffness was taken from the learned potential. So only distortions with this cell's period were tried. The film is a bulk cell with no surfaces, which can stretch and shear out of its plane. Its strain is counted from the stress-free cell's lattice in the same functional, made cubic at its own volume, and is positive in tension. Force constants are by central differences: along all 117 directions in PBEsol, and along the soft and polar ones (16 in r²SCAN+rVV10 and 22 in the LDA) in the others, with PBEsol's between the rest. Optical permittivities and Born charges are by perturbation theory, which VASP doesn't have for meta-GGAs. So each permittivity that is labelled r²SCAN+rVV10 has that functional's structure and forces, but PBEsol's optical part and Born charges on that structure. For fields of 1 MV/cm, the atoms are relaxed at fixed strain under the field's forces on their zero-field Born charges, with the symmetry that the field leaves. Gaps are on a finer mesh through Γ. A hybrid's is for the r²SCAN+rVV10 structure, as PBEsol's gap there plus the hybrid's change from it on a coarse mesh. The dielectric-dependent hybrid is PBE0 with its share of exact exchange set to 1 over PBEsol's mean optical permittivity there.", "definitions": "Permittivities are relative and at fixed strain, for one domain with classical ions at 0 K, and have no part from moving walls, hopping defects or carriers. a, b and c are the conventional axes of the ideal perovskite structure, as this cell deforms them. Where it shears them, values along a, b and c are along the three perpendicular directions that lie nearest to them. A mean is a third of the trace. A numerical range is for every force constant being 0.1 eV/Å² stiffer or softer, and a permittivity is given as over a value where a direction that carries a dipole is too flat to resolve. The permittivity between two fields is the change in electric displacement over the change in field, each applied to the relaxed cell. An axis's soft mode is the lowest transverse vibration that gives at least a tenth of the ions' permittivity along it, or else the one that gives most. Where several give about a tenth, a slight change in the forces can change which that is. Even with no strain, a film's plane can split equal vibrations, and so their share. A negative frequency is an imaginary one. A polar distortion is one that allows a polarisation which the ions on their ideal sites wouldn't, and may be only a dopant's off-centring. Shifts are from the nearest ideal sites, less the anions' mean shift. Their polarisation has no part from the electrons, and includes that of the atoms that move around a dopant or vacancy, which isn't ferroelectricity. Space groups hold within 0.012 Å, and coordinations are Hoppe's effective ones. A cell's framework is the bonds of the cations on Ti's sites, up to 1.3 times each one's mean length. The cell counts as its phase while it keeps most of the ideal framework's bonds, gains few others, and keeps roughly its shape, so it may be tilted, distorted, or rebuilt around a dopant.", "known_errors": ["Against measurements, where the first method is judged by marks that were set beforehand. In these checks alone, a cell with any polar distortion counts as having a 1/ε of 0, since none of the measured crystals is ferroelectric.", "1/ε of titanates and KTaO₃ at room temperature, in r²SCAN+rVV10, PBEsol and the LDA: 5 values are off by a mean 46%, 61% and 32%, or with signs −43%, −61% and −12% (mark 20%). That misses. Scored again afterwards, with each polar cell's own permittivity: 5 values are off by a mean 36%, 42% and 32%, or with signs −33%, −41% and −12%.", "1/ε of rutile, titanates and BaZrO₃ under 50 K, in r²SCAN+rVV10, PBEsol and the LDA: 6 values are off by a mean 32%, 49% and 31%, or with signs −27%, −49% and −2.7% (mark 20%). That misses.", "1/ε between undoped oxides or their axes, in r²SCAN+rVV10, PBEsol and the LDA: 20 changes are off by 23%, 24% and 26% of their mean size (mark 50%); the sign is right in 20, 20 and 20 of 20 (mark 80%). That passes. Scored again afterwards, with each polar cell's own permittivity: 20 changes are off by 24%, 26% and 26% of their mean size; the sign is right in 20, 19 and 20 of 20.", "1/ε with doping or alloying, in rutile, perovskites and MgO, where Al in rutile has only a sign, in r²SCAN+rVV10, PBEsol and the LDA: 7 changes are off by 132%, 122% and 136% of their mean size (mark 50%); the sign is right in 8, 5 and 7 of 10 (mark 80%). That misses. Scored again afterwards, with each polar cell's own permittivity: 7 changes are off by 62%, 72% and 63% of their mean size; the sign is right in 8, 6 and 7 of 10.", "Whether a crystal, alloy or strained film is ferroelectric when cold, in r²SCAN+rVV10, PBEsol and the LDA: it's right in 17, 15 and 17 of 19 (mark 80%). That passes.", "Anatase's soft mode under strain, with no measurement on strained rutile, in r²SCAN+rVV10, PBEsol and the LDA: 3 changes are off by 113%, 121% and 62% of their mean size (mark 50%); the sign is right in 3, 3 and 3 of 3 (mark 100%). That misses.", "SrTiO₃'s permittivity between ±1 MV/cm at room temperature, from a fit that is probably extrapolated, and which of two directions in rutile a field lowers more, in r²SCAN+rVV10, PBEsol and the LDA: 1 value is off by 39%, 54% and 17%, or with signs 39%, 54% and 17% (mark 30%); the sign is right in 1, 1 and 1 of 1 (mark 100%). That misses.", "Undoped oxides' soft modes at room temperature, in r²SCAN+rVV10, PBEsol and the LDA: 11 values are off by a mean 17%, 27% and 15%, or with signs −14%, −27% and −9% (mark 15%). That misses.", "Lattice constants from rutile to RuO₂, IrO₂ and SnO₂, in r²SCAN+rVV10, PBEsol and the LDA: 6 changes are off by 10%, 17% and 16% of their mean size (mark 20%); the sign is right in 6, 6 and 6 of 6 (mark 100%). That passes.", "Undoped oxides' lattice constants at room temperature, in r²SCAN+rVV10, PBEsol and the LDA: 12 values are off by a mean 0.2%, 0.3% and 1.2%, or with signs −0.2%, −0.3% and −1.2% (mark 0.5%). That passes.", "Undoped oxides' optical permittivity, which for the first method is PBEsol's on its structure, in r²SCAN+rVV10, PBEsol and the LDA: 7 values are off by a mean 15%, 16% and 15%, or with signs 15%, 16% and 15% (mark 10%). That misses.", "Undoped oxides' gaps, mostly optical ones, in HSE06, the dielectric-dependent hybrid, r²SCAN+rVV10, PBEsol and the LDA: 18 values are off by a mean 8%, 6%, 29%, 42% and 40%, or with signs −2.6%, 3.0%, −29%, −42% and −40% (mark 10%); 11 changes are off by 38%, 20%, 38%, 48% and 43% of their mean size (mark 50%); the sign is right in 10, 11, 10, 9 and 10 of 11 (mark 80%). That passes.", "Undoped SrTiO₃ is slightly ferroelectric here in r²SCAN+rVV10 and PBEsol, but not in the LDA, so a change that undoes this can raise its permittivity. The real crystal isn't polar even when cold, because of its ions' quantum motion, which is left out here.", "A ferroelectric cell's permittivity is that of one frozen domain. So a dopant or strain that makes it more polar can lower it here, and yet raise it at room temperature, by bringing the Curie point nearer. No such permittivity has a check against measurements.", "A finer k-mesh moved a soft mode's force constant by up to 0.1 eV/Å² in rutile, anatase and SrTiO₃, which is about 3% of a permittivity of 100, and 30% of one of 1,000. Equivalent axes can differ by as much. Four cases were repeated whole on finer meshes, which moved their gaps by under 1%.", "In the first 63 repeats in Quantum ESPRESSO, with other potentials, PBEsol's 1/ε differed by a median 3%. Soft crystals differed more: KTaO₃'s permittivity was about 330 here and 2,500 there, and BaO's 109 and 75.", "A doped cell is one arrangement, and not an average over them. So the arrangement, and the cell's shape, can decide the sign of a change, and of a trend with the share.", "The learned potential slightly favours polar forms. Of the first 135 cells that were searched again from another seed, two ended lower, by 1 and 4 meV per formula unit. "], "doubts": ["Some of these results are doubtful; see the notes after them."], "static_permittivity_normal_to_the_film": {"r²SCAN+rVV10": 38.5, "PBEsol": 40.5, "LDA": 55.5}, "static_permittivity_along_a_b_c": {"r²SCAN+rVV10": [464, 464, 38.5], "PBEsol": [498, 498, 40.5], "LDA": [196, 196, 55.5]}, "mean_static_permittivity": {"r²SCAN+rVV10": 322, "PBEsol": 345, "LDA": 149}, "optical_permittivity_along_a_b_c": {"PBEsol on the r²SCAN+rVV10 structure": [6.34, 6.34, 5.72], "PBEsol": [6.33, 6.33, 5.72], "LDA": [6.43, 6.43, 5.93]}, "normal to the film": {"static_permittivity's_numerical_range": {"r²SCAN+rVV10": [37.8, 39.2], "PBEsol": [39.6, 41.3], "LDA": [54.1, 56.9]}, "permittivity_between_fields_of_±1_MV_per_cm": {"r²SCAN+rVV10": 38.7, "PBEsol": 40.6, "LDA": 59.7}, "polarisation_gained_in_each_field_uC_per_cm2": {"r²SCAN+rVV10": [3.61, 3.07], "PBEsol": [3.79, 3.22], "LDA": [6.24, 4.15]}, "energy_stored_in_each_field_J_per_cm3": {"r²SCAN+rVV10": [1.78, 1.54], "PBEsol": [1.93, 1.56], "LDA": [3.42, 1.96]}}, "soft_mode_along_a_b_c_per_cm": {"r²SCAN+rVV10": [74, 74, 165], "PBEsol": [70, 70, 154], "LDA": [100, 100, 106]}, "its_share_of_the_ions'_permittivity": {"r²SCAN+rVV10": [0.96, 0.96, 0.27], "PBEsol": [0.95, 0.95, 0.31], "LDA": [0.38, 0.38, 0.12]}, "the_cell's_lowest_and_highest_optical_vibration_per_cm": {"PBEsol": [70, 804]}, "gap_eV": {"r²SCAN+rVV10": 2.27, "PBEsol": 1.87, "LDA": 1.86, "HSE06": 3.38, "dielectric-dependent hybrid": 3.33}, "dielectric-dependent_hybrid's_share_of_exact_exchange": 0.163, "space_group": {"r²SCAN+rVV10": "P4_2mc, with a polar distortion", "PBEsol": "P4_2mc, with a polar distortion", "LDA": "P4_2mc, with a polar distortion"}, "a_b_c_A": {"r²SCAN+rVV10": [3.911, 3.911, 4.008], "PBEsol": [3.902, 3.902, 4.0], "LDA": [3.862, 3.862, 3.95]}, "angles_deg": {"r²SCAN+rVV10": [90.0, 90.0, 90.0], "PBEsol": [90.0, 90.0, 90.0], "LDA": [90.0, 90.0, 90.0]}, "volume_per_formula_unit_A3": {"r²SCAN+rVV10": 61.29, "PBEsol": 60.89, "LDA": 58.92}, "mean_polar_shift_of_Ti_along_a_b_c_A": {"r²SCAN+rVV10": [0.0, 0.0, -0.137], "PBEsol": [0.0, 0.0, -0.141], "LDA": [0.0, 0.0, -0.111]}, "polarisation_of_the_ions'_shifts_by_formal_charges_uC_per_cm2": {"r²SCAN+rVV10": 19.4, "PBEsol": 20.6, "LDA": 16.7}, "mean_angle_at_the_anions_that_join_octahedra_deg": {"r²SCAN+rVV10": 174.0, "PBEsol": 173.7, "LDA": 174.7}, "as_a_film": {"normal_along_a_b_c": [0.0, 0.0, 1.0], "mean_stress_in_the_plane_GPa": {"r²SCAN+rVV10": -1.8, "PBEsol": -1.6, "LDA": -2.9}, "energy_over_the_stress-free_cell_meV_per_formula_unit": {"r²SCAN+rVV10": 5.0, "PBEsol": 4.4, "LDA": 8.4}}, "what_explains_them_in_r²SCAN+rVV10": {"by_element": {"Sr": {"mean_bond_A": 2.753, "shortest_bond_A": 2.682, "coordination": 11.7, "largest_shift_A": 0.12, "mean_PBEsol_born_charge_along_a_b_c_e": [2.57, 2.57, 2.62]}, "Ba": {"mean_bond_A": 2.809, "shortest_bond_A": 2.744, "coordination": 11.9, "largest_shift_A": 0.08, "mean_PBEsol_born_charge_along_a_b_c_e": [2.74, 2.74, 2.84]}, "Ti": {"mean_bond_A": 1.95, "shortest_bond_A": 1.853, "coordination": 5.6, "largest_shift_A": 0.14, "mean_PBEsol_born_charge_along_a_b_c_e": [7.13, 7.13, 5.95]}, "O": {"largest_shift_A": 0.07, "mean_PBEsol_born_charge_along_a_b_c_e": [-3.26, -3.26, -2.89]}}, "framework's_bonds": {"ideal": 48, "lost": 0, "new": 0}, "valence_edge": {"over_the_mean_potential_at_the_oxygen_cores_eV": 122.25, "elements'_shares": {"O": 0.99}}, "conduction_edge": {"over_the_mean_potential_at_the_oxygen_cores_eV": 124.52, "elements'_shares": {"Ti": 0.96}}}, "changes": {"from": "perovskite SrTiO₃ with 4 Ba for Sr in 8 formula units, with its cations in a quasi-random order, as a (001) film at 0% biaxial strain", "1000 over the static permittivity normal to the film": {"r²SCAN+rVV10": 16.3, "PBEsol": 15.4, "LDA": 14.0, "methods_agree_on_the_sign": "yes"}, "1000 over the mean static permittivity": {"r²SCAN+rVV10": -6.1, "PBEsol": -5.9, "LDA": 2.9, "methods_agree_on_the_sign": "no"}, "the permittivity between fields of ±1 MV/cm normal to the film": {"r²SCAN+rVV10": -234.3, "PBEsol": -241.4, "LDA": -196.3, "methods_agree_on_the_sign": "yes"}, "the gap, in eV": {"r²SCAN+rVV10": -0.24, "PBEsol": -0.25, "LDA": -0.09, "HSE06": -0.24, "dielectric-dependent hybrid": -0.25, "methods_agree_on_the_sign": "yes"}}, "r²SCAN+rVV10_structure": {"cell_A": [[7.821, 0.0, 0.0], [0.0, 7.821, 0.0], [0.0, 0.0, 8.016]], "fractional_positions": {"Sr": "0.0000 0.0000 0.9916; 0.0000 0.0000 0.4916; 0.0000 0.5000 0.4903; 0.5000 0.0000 0.9903", "Ba": "0.0000 0.5000 0.9967; 0.5000 0.0000 0.4967; 0.5000 0.5000 0.9960; 0.5000 0.5000 0.4960", "Ti": "0.2480 0.2470 0.2388; 0.2470 0.2480 0.7388; 0.2480 0.7530 0.2388; 0.2470 0.7520 0.7388; 0.7520 0.2470 0.2388; 0.7530 0.2480 0.7388; 0.7520 0.7530 0.2388; 0.7530 0.7520 0.7388", "O": "0.2489 0.2417 0.0076; 0.0000 0.2484 0.2561; 0.2440 0.0000 0.2566; 0.2417 0.2489 0.5076; 0.0000 0.2440 0.7566; 0.2484 0.0000 0.7561; 0.2489 0.7583 0.0076; 0.0000 0.7516 0.2561; 0.2468 0.5000 0.2548; 0.2417 0.7511 0.5076; 0.0000 0.7560 0.7566; 0.2459 0.5000 0.7525; 0.7511 0.2417 0.0076; 0.5000 0.2459 0.2525; 0.7560 0.0000 0.2566; 0.7583 0.2489 0.5076; 0.5000 0.2468 0.7548; 0.7516 0.0000 0.7561; 0.7511 0.7583 0.0076; 0.5000 0.7541 0.2525; 0.7532 0.5000 0.2548; 0.7583 0.7511 0.5076; 0.5000 0.7532 0.7548; 0.7541 0.5000 0.7525"}}, "notes_on_the_results": {"doubts": ["The dopants have one of several orientations to the film, the same at every strain. In the stress-free cell, PBEsol's permittivity is 93.8 normal to this plane, and 93.8 to 127 over the planes that are equivalent without dopants or distortions.", "In r²SCAN+rVV10, PBEsol and the LDA the cell is polar, so its permittivity may be a frozen ferroelectric's, and far from that at room temperature."]}, "run_times": ["a search with the learned potential PET-MAD, 2 runs (40 atoms): 148 to 214 s each on 16 vCPUs (AMD EPYC).", "PBEsol relaxation in VASP, 6 runs (40 atoms): 243 to 786 s each on 32 vCPUs (AMD EPYC, Intel Xeon).", "PBEsol forces on displaced atoms in VASP, 10 runs (40 atoms): 1,322 to 3,029 s each on 32 vCPUs (AMD EPYC, Intel Xeon).", "r²SCAN+rVV10 relaxation in VASP, 2 runs (40 atoms): 1,589 to 1,795 s each on 32 vCPUs (AMD EPYC).", "PBEsol permittivity and Born charges by perturbation theory in VASP, 3 runs (40 atoms): 1,862 to 9,517 s each on 32 vCPUs (AMD EPYC).", "r²SCAN+rVV10 forces on displaced atoms in VASP, 8 runs (40 atoms): 866 to 2,103 s each on 32 vCPUs (AMD EPYC, Intel Xeon).", "r²SCAN+rVV10 relaxation under constant forces in VASP, 2 runs (40 atoms): 1,469 to 1,472 s each on 32 vCPUs (AMD EPYC).", "r²SCAN+rVV10 levels on a fine mesh in VASP (40 atoms): 1,349 s on 32 vCPUs (AMD EPYC).", "PBEsol relaxation under constant forces in VASP, 2 runs (40 atoms): 313 to 366 s each on 32 vCPUs (AMD EPYC).", "PBEsol levels on a fine mesh in VASP, 3 runs (40 atoms): 343 to 799 s each on 32 vCPUs (AMD EPYC, Intel Xeon).", "LDA relaxation in VASP, 2 runs (40 atoms): 776 to 1,263 s each on 32 vCPUs (AMD EPYC).", "LDA forces on displaced atoms in VASP, 4 runs (40 atoms): 307 to 1,559 s each on 32 vCPUs (AMD EPYC).", "LDA permittivity and Born charges by perturbation theory in VASP (40 atoms): 1,521 s on 32 vCPUs (AMD EPYC).", "LDA relaxation under constant forces in VASP, 2 runs (40 atoms): 313 to 440 s each on 32 vCPUs (AMD EPYC).", "LDA levels on a fine mesh in VASP (40 atoms): 650 s on 32 vCPUs (AMD EPYC).", "HSE06 single point in VASP, 2 runs (40 atoms): 1,113 to 1,216 s each on 32 vCPUs (AMD EPYC).", "dielectric-dependent hybrid single point in VASP (40 atoms): 914 s on 32 vCPUs (AMD EPYC)."]}